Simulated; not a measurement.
{"step": "CH3N(CH2)NH2* → CH3N(CH)NH2* + H*", "face": "Ru(0001)", "about": "Part of a network of reactions for the thermal atomic layer deposition of Ru on itself. The slab was cut from the crystal at rev-vdW-DF2's lattice (a = 2.711, c = 4.276 Å), and is 6.4 Å thick, with its lowest 50% of atoms held. In rev-vdW-DF2's tests of this slab with Cl, CO and an adatom, a finer k-mesh than the energies' moved an energy of adsorption by up to 0.01 eV (0.5%), a wider cell (where the site was the same) by 0.01 eV (0.6%), and more held layers by 0.07 eV (3.3%), where the percentages are of those energies' mean size.", "method": "Plane-wave PAW DFT in our DFT code. rev-vdW-DF2 made the structures and vibrations, from starts that learned potentials proposed, and r²SCAN+rVV10, optB88-vdW and RPBE are single points on those structures. optB88-vdW is close kin to rev-vdW-DF2, so their agreement shows little, and RPBE has no dispersion, so it binds large fragments too weakly. A star marks what is adsorbed. Each fragment is alone in its cell on a clean face, where a film that grows is crowded and rough. Energies are electronic, with no zero-point energy unless they say so. The slab is Ru64, with its lowest 32 atoms held, in a cell of 1.02 nm² by 25 Å, with a dipole correction. Its k-mesh is 2×2 shifted for structures and 3×3 shifted for energies, which are extrapolated from a Gaussian smearing of 0.2 eV. Each energy had a search for lower electronic states. rev-vdW-DF2's also tested for a magnet, and the other methods have spin only where it found one. Wavenumbers are with the slab held still, so by the reduced mass the stretch of a bond to one of its atoms is too low, by up to about half where that atom is much the lighter. Reactants and products are each at their lowest found, and apart, from runs that aren't among those timed here. Atoms count as bonded within 1.22 times the sum of their covalent radii plus 0.1 Å, and hollows of different stacking aren't told apart.", "search": "The learned potential PET-MAD began 18 scans and 40 guesses with the bonds half made, and refined the lowest, which it also tried at 24 other places. Another learned potential climbed from 32 copies of the lowest tops. DFT tried 4 of the lowest paths, and a lower one may exist. Moves between sites and conformers are taken to be faster than the step. One calculator jumped between all these structures, which is the likely cause of any warning on its trajectory's energy.", "known_errors": ["Against 15 barriers of small molecules on Ru, Rh, Ir and NiAl, derived from measurements (three are those of functionals that match molecular beams, one of them RPBE), the mean absolute error was 0.41 eV (46% of the mean size) in rev-vdW-DF2, 0.50 (55%) in r²SCAN+rVV10, 0.35 (39%) in optB88-vdW and 0.16 (18%) in RPBE. On average rev-vdW-DF2 put the 7 from the gas 0.56 eV (77%) too low, the 5 splittings on the surface 0.29 eV (31%) too low and the 3 recombinations 0.28 eV (22%) too high. In rev-vdW-DF2, 29 differences between them of over 0.2 eV (0.87 on average) were 58% off, and 86% had the right sign. So rev-vdW-DF2 missed our pass mark (0.2 eV and 25%, with differences under 50% off and 85% right in sign). RPBE met it. Trends between faces are barely tested. No measured case had a halogen, a precursor or a large ligand, or was on Mo or a silicide.", "A random 162 steps were searched again on PET-MAD alone, about three times as hard and from another seed. In rev-vdW-DF2 its top was over 0.1 eV lower (about 14% of a typical barrier) in 24, and that much higher in 11. Only 10 of the lower ones were converged saddles that lead to the products, and those were at most 0.5 eV lower.", "As a test of the program alone, VASP made r²SCAN+rVV10 single points on the same structures for 1099 steps of smaller fragments without spin. Its barriers differed from our DFT code's by a mean 0.004 eV (0.6% of their mean size), and by at most 0.03."], "outcome": "The top is a saddle that was converged on DFT's forces, with a negative curvature along its mode. DFT relaxations from its two sides gave the structures before and after it. Those could stop at 0.05 eV/Å, so either may be a shelf and no true minimum.", "top_above_the_reactants_eV": {"rev-vdW-DF2": 0.49, "r²SCAN+rVV10": 0.5, "optB88-vdW": 0.57, "RPBE": 0.57, "range": "0.08 eV, 15% of their mean size (0.08 eV without RPBE)"}, "reaction_energy_eV": {"rev-vdW-DF2": -0.17, "r²SCAN+rVV10": -0.19, "optB88-vdW": -0.09, "RPBE": -0.09, "range": "0.10 eV, 74% of their mean size (0.10 eV without RPBE)", "signs": "agree"}, "rates": {"about": "By transition-state theory, at kT/h over the highest in free energy of the top and the two sides, with no tunnelling, diffusion or count of equivalent paths. Where two fragments meet, a constant is per site, and is to be multiplied by both coverages. The adsorbate's atoms vibrate harmonically on a rigid slab, with imaginary modes and those under 50 cm⁻¹ raised to that, which understates the entropy of what is loosely bound.", "°C": [200, 300, 400], "forward": {"rev-vdW-DF2_zero_point_change_to_the_top_eV": -0.15, "rev-vdW-DF2_prefactor_over_the_top_at_300_°C_per_s": "5.2e+12", "log10_rate_constant_per_s": {"rev-vdW-DF2": [9.0, 9.7, 10.2], "r²SCAN+rVV10": [8.9, 9.7, 10.2], "optB88-vdW": [8.2, 9.1, 9.7], "RPBE": [8.2, 9.1, 9.7], "range": [0.8, 0.6, 0.5], "range_without_RPBE": [0.8, 0.6, 0.5]}}, "backward": {"rev-vdW-DF2_zero_point_change_to_the_top_eV": 0.0, "rev-vdW-DF2_prefactor_over_the_top_at_300_°C_per_s": "9.2e+12", "log10_rate_constant_per_s": {"rev-vdW-DF2": [5.8, 7.1, 8.0], "r²SCAN+rVV10": [5.5, 6.8, 7.8], "optB88-vdW": [5.8, 7.1, 8.0], "RPBE": [5.8, 7.1, 8.0], "range": [0.3, 0.3, 0.2], "range_without_RPBE": [0.3, 0.3, 0.2]}}}, "in_rev-vdW-DF2": {"apart": {"CH3N(CH2)NH2*": "C to 1 Ru; N to 1 Ru (×2)", "CH3N(CH)NH2*": "C to 2 Ru; N to 1 Ru (×2)", "H*": "H to 3 Ru"}, "along_the_path": {"before": {"eV_against_the_top_on_the_structures_mesh": -0.47, "parting_C1–H2_Å": 1.1, "bonded": "C to 1 Ru; N to 1 Ru (×2)"}, "top": {"eV_against_the_top_on_the_structures_mesh": 0.0, "parting_C1–H2_Å": 1.6, "bonded": "C to 2 Ru; H to 1 Ru; N to 1 Ru (×2)"}, "after": {"eV_against_the_top_on_the_structures_mesh": -0.64, "parting_C1–H2_Å": 2.97, "bonded": "C to 2 Ru; H to 3 Ru; N to 1 Ru (×2)"}}, "at_the_top": {"bonds_to_the_slab_Å": {"C1–Ru(s)": [2.07, 2.2], "H2–Ru(s)": [1.67], "N4–Ru(s)": [2.15], "N9–Ru(s)": [2.23]}, "own_bonds_Å": {"C1–N4": 1.49, "N4–C5": 1.48, "N4–N9": 1.48}, "bader_charge_e": -0.27, "bader_charges_e": {"C1": -0.04, "N4": -0.66, "C5": 0.29, "N9": -0.68}, "work_function_eV": {"clean": 5.3, "with_it": 3.89}, "d_band_centre_of_the_bonded_atoms_when_clean_eV": -1.46, "largest_move_of_a_slab_atom_Å": 0.14, "wavenumbers_cm-1": "886i 134 149 187 258 277 328 379 433 483 537 571 593 755 826 924 1019 1046 1100 1150 1194 1263 1384 1418 1434 1531 1827 2883 2907 3004 3035 3247 3355", "structure_Å": "C1 0.00 0.00 1.68; H2 -1.60 -0.12 1.78; H3 0.10 -0.62 2.59; N4 0.19 1.45 2.01; C5 -0.54 1.94 3.19; H6 -0.40 3.03 3.27; H7 -1.61 1.74 3.02; H8 -0.20 1.42 4.10; N9 1.64 1.74 2.13; H10 2.09 1.00 2.70; H11 1.73 2.65 2.60; Ru(s) -1.53 -0.34 0.13; Ru(s) 1.14 -0.42 0.01; Ru(s) -0.22 2.04 -0.02; Ru(s) 2.45 1.96 0.06"}}, "run_times": ["a search for a fragment's poses with the learned potential PET-MAD (75 atoms): 468 s on 16 vCPUs (AMD EPYC).", "a search for a step's saddles with the learned potential PET-MAD (75 atoms): 523 s on 16 vCPUs (AMD EPYC).", "rev-vdW-DF2 search for a saddle and its ends in our DFT code, with the learned potential PET-MAD choosing the steps, 2 runs (75 atoms): 407 to 799 s each on 16 vCPUs (AMD EPYC).", "rev-vdW-DF2 relaxation of a slab in our DFT code (64 atoms): 29 s on 16 vCPUs (AMD EPYC).", "rev-vdW-DF2 single point on a slab in our DFT code, with a search for lower electronic states, 3 runs (64 to 75 atoms): 18 to 319 s each on 16 vCPUs (AMD EPYC).", "r²SCAN+rVV10 single point on a slab in our DFT code, with a search for lower electronic states, 2 runs (64 to 75 atoms): 115 to 211 s each on 16 vCPUs (AMD EPYC).", "optB88-vdW single point on a slab in our DFT code, with a search for lower electronic states, 2 runs (64 to 75 atoms): 35 to 89 s each on 16 vCPUs (AMD EPYC).", "RPBE single point on a slab in our DFT code, with a search for lower electronic states, 2 runs (64 to 75 atoms): 31 to 62 s each on 16 vCPUs (AMD EPYC).", "searches for saddles and their ends with a learned potential, and not DFT (75 atoms): 5 s on one shared H100.", "rev-vdW-DF2 force constants of an adsorbate by finite differences in our DFT code, 2 runs (75 atoms): 639 to 730 s each on 16 vCPUs (AMD EPYC)."]}